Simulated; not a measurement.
{"subject": "2H-MoSe₂ with I on 6.25% of the Se sites (2.0×10²¹ cm⁻³)", "series": ["Dopants on 6.25% of the Se sites of 2H-MoSe₂ (2.0×10²¹ cm⁻³)", "I on Se in 2H-MoSe₂"], "host": {"name": "2H-MoSe₂", "space_group": "P6_3/mmc", "conventional_vectors_ang": {"a": [3.305, 0.0, 0.0], "b": [-1.653, 2.863, 0.0], "c": [0.0, 0.0, 13.093]}, "about": "Its lattice was relaxed beforehand in our DFT code, with r²SCAN+rVV10. It's the bulk layered crystal, and not a monolayer. Where the cell has several layers, only one holds a dopant.", "conduction_edge_at": "0.54 of the way from Γ to K", "valence_edge_at": "Γ"}, "cell": {"about": "One neutral dopant in a periodic cell with the undoped lattice, so the dopants form an ordered array, all of them substitutional, with no pairs, clusters or compensating defects. It doesn't show whether so much can be dissolved, or how much of it would be active in a real sample. In particular, one neutral dopant can't form a negative DX centre by taking another's electron.", "formula": "Mo8Se15I", "nearest_dopants_apart_ang": 6.6, "vectors_ang": [[3.305, -5.725, 0.0], [-6.611, 0.0, 0.0], [0.0, 0.0, -13.093]]}, "structure": {"method": "r²SCAN+rVV10 in VASP 6.6.1 (our patched build), on a k-mesh of 4×4×4, shifted off Γ, with our own optimiser. PBEsol first relaxed 6 starts with no symmetry in a cell of 72 atoms: the dopant on its site, with its neighbours moved out or in, with a bond broken in either of two ways, and shaken. r²SCAN+rVV10 then relaxed the lowest few there, each with the symmetry that it nearly had, and the best once more with no symmetry and a bond stretched. The lowest, and up to three others that might be lower at this concentration, were then relaxed in this cell. A form with less symmetry is taken only if it's lower by about 0.03 eV. In r²SCAN+rVV10, a dopant whose valence differs from the replaced atom's began with a moment, and unless one is given lost it, or was lower without it. A hybrid's own relaxation, which wasn't run, might trap a carrier that this leaves free.", "site": "Se site, beside 3 Mo", "point_group": "3m", "keeps_the_site's_symmetry": true, "dopant's_move_ang": 0.25, "bonds_ang": ["Mo 2.780", "Mo 2.780", "Mo 2.780"], "the_replaced_atom's_bonds_ang": ["Mo 2.530", "Mo 2.530", "Mo 2.530"], "atoms_near_the_dopant_ang": ["I 0.000 0.000 0.000", "Mo 1.692 -0.977 1.978", "Mo -1.692 -0.977 1.978", "Mo 0.000 1.954 1.978"]}, "lattice_strain": {"method": "r²SCAN+rVV10 in VASP 6.6.1 (our patched build): the doped cell's stress, less the undoped cell's and corrected for the plane waves' cutoff and the forces left on its atoms, over the host's stiffness. This is the strain that would free the cell, to first order, averaged over the dopant's orientations. It includes the free carriers' own effect. The bands below are at the undoped lattice, and the gap's further change is the undoped host's under this strain, in r²SCAN+rVV10.", "known_error": "Against measured lattices, for 17 dopants in Si, Ge, diamond, GaAs, GaSb and two oxides, the median error in the strain over the dopants' density was 0.25 Å³, or 9%, with every sign right, which passed our check. In those oxides, Nb's in SrTiO₃ was 1% too large, and Sn's in In₂O₃ 37% too small. It has no layered host. ", "mean_linear_strain_percent": 0.589, "by_axis_percent": {"across c": 0.35, "along c": 1.066}, "linear_strain_over_the_dopants'_density_ang3": 2.92, "gap's_further_change_eV": 0.047}, "bands": {"method": "Each method is a self-consistent run in VASP 6.6.1 (our patched build) on the structure above, with a Gaussian smearing of 0.08 eV and no spin–orbit coupling. Our own script unfolds its orbitals by projecting them on the host's Bloch states. A doped cell's band edge is where most of the weight of the host's edge state has gone, so the dopant's own states may lie in the gap beyond it. Where the dopant splits degenerate states, an edge or valley is the mean of those that fold onto one k-point of the cell. Changes are from the same cell with no dopant, and an edge's own shift is against the mean potential at the cores of the host's atoms beyond the dopant's neighbours. A share on an atom is that of the weight within all the atoms' spheres. Carriers count as free where over half of their orbital (or 35%, if that gives a whole number of them) lies on the host's few states nearest the edge, or nearly all on its nearest dozen, and the edge itself holds some. Two filled orbitals that share one such state evenly count as one. The plane waves reach 330 eV, with the PAW files I_GW, Mo_sv and Se_GW. The undoped host's Fermi surface for that many carriers comes from fine k-meshes of its primitive cell, in the same method, at 0 K, and gives the rigid bands' values. The unfolded band's shift and slope at 4 pairs of k-points then give the values with the dopant, and those with the same carriers in a uniform background in its place. Those points lie away from the array's Bragg planes, on HSE06's surface for the nearest of 0.5, 1, 2 or 3 carriers in the cell. An ordered array also slows an orbital just by mixing in the host's states that it folds nearby, as a random alloy wouldn't. So the slope is divided by that which the same mixture of up to 14 of the nearest would have in the rigid bands. The Fermi level and the edges keep the array's repulsion between those states, except among nearly level ones, whose mean is taken. The optical mass is ne²/ε₀ωp², with ωp unscreened, so a measured plasma edge lies lower by about √ε∞. It has no enhancement by phonons. None of these functionals has the carriers' dynamical screening, which narrows a real doped crystal's gap, and only the hybrid has part of their exchange. The array folds host states near the conduction edge onto each other, and the dopant's self-consistent potential mixes them. The scattering potential is the root-mean-square matrix element between those that first become nearly level, about 0.03 eV from the edge and 1.10 Å⁻¹ apart, times the cell's volume. Where a second band is nearly level at the same wavevector, the mean includes the element with it too, which may be zero by symmetry. In the Born approximation the rate of scattering between them goes as its square. It isn't a mobility, and says nothing of scattering between other states. It's left out where the dopant mixes them strongly with further levels. Levels are from the doped cell's valence edge, and their ranges are over the k-points that were run. The dopant's own are the states with over a quarter of their weight on it, within the energies that were looked at. For these levels, an edge that isn't well defined is taken as the undoped cell's, aligned by the potential at the cores, or, in a cell with no free carriers or partly filled band, as its lowest empty level, if that is higher.", "known_error": "The masses missed our check against measured plasma energies: for 10 pairs of host and dopant, HSE06's median error was 32%, and the meta-GGAs' 19 to 34%. In HSE06, Mo in In₂O₃ got no mass, and counts as a miss. P in Ge was within 1%, Sn in In₂O₃ about 10% too light, C in GaAs 45% too heavy, and Nb in SrTiO₃ 65% too light. Two labs' masses for Al in ZnO themselves differ by a factor of 1.8. The rise of the absorption edge, or of the Fermi level over the valence edge, missed our check: for 10 donors in oxides and GaN, HSE06's was always above the measured one, by a median of 0.24 eV, or 82%, and the meta-GGAs' by 0.23 to 0.29 eV. It had the right order in 39 of the 41 pairs of one lab's samples that differ by over 0.05 eV. The gap's narrowing by carriers missed our check: for Si in β-Ga₂O₃ and Zn in GaAs, HSE06 gave only about 12% of that inferred from measurements, and the meta-GGAs about 5%. Which of a dopant's carriers are bound, and its own levels, weren't checked against measurements, and one dopant in a cell can't be a mixture of charge states. Mo on 6.25% of In₂O₃'s In sites has no free electrons here in HSE06, though measured Mo-doped films have 2 to 5×10²⁰ cm⁻³. In our tests on F in ZnO and Al in Si, a cutoff of 620 eV with finer grids moved the meta-GGAs' change of gap, Fermi level and mass by at most 1%. For Al in 54 atoms of Si, a finer k-mesh moved HSE06's by 3%, 1% and under 1%. The array's shape matters. For 147 dopants in two shapes of cell, scaled to one concentration, r²SCAN's change of gap differed by a median of 0.012 eV (28% of it), and for one in ten by over 0.04 eV, or more than its own size. Between two shapes of cell, for 120 donors and acceptors in r²SCAN, the dopant's effect on the Fermi level differed by a median of 0.006 eV (2% of its depth), and for one in ten by over 0.04 eV (9%). Its effect on the mass differed by under 4% of the mass for nine in ten. ", "HSE06, a screened hybrid": {"k_mesh": "3×3×3, through Γ", "spin": "It was started with a moment, and the array's moments are all parallel. An edge's level is the two spins' mean.", "outcome": "The dopant mixes so strongly with the host's conduction band that its electrons are neither clearly free nor clearly bound, so they are given no number, Fermi level or mass.", "moment_bohr_magnetons": {"in_the_dopant's_sphere": 0.04, "in_its_neighbours'": 1.04}, "undoped_gap_eV": 1.388, "conduction_edge": {"note": "It isn't well defined, since the dopant spreads its weight over levels that lie well apart.", "split_in_the_majority_spin_between": [{"shift_eV": -0.79, "weight_percent": 21}, {"shift_eV": -0.272, "weight_percent": 31}, {"shift_eV": -0.074, "weight_percent": 24}, {"shift_eV": 0.173, "weight_percent": 13}]}, "valence_edge": {"shift_eV": -0.026, "weight_kept_percent": 94, "on_the_dopant_percent": 0.4, "minority_spin_over_majority_eV": 0.116}, "next_valleys": [{"band": "conduction", "at": "0.25 of the way from K to H", "from_the_edge_when_undoped_eV": 0.171, "change_eV": null}, {"band": "valence", "at": "K", "from_the_edge_when_undoped_eV": 0.274, "change_eV": -0.019}], "impurity_bands_in_the_gap": [{"spin": "majority", "range_at_its_few_k_points_eV": [0.6, 1.78], "on_the_dopant_percent": 9, "on_its_neighbours_percent": 72, "can_hold_electrons": 1}], "energies_looked_at_eV": [-1.1, 2.7], "notes": ["Its k-mesh is too coarse to give a wide band's mean level or filling, and may part one such band into several entries."]}, "r²SCAN, a meta-GGA": {"k_mesh": "6×6×6, shifted off Γ", "spin": "It was started with a moment, and lost it.", "outcome": "Each dopant gives 1 free electron to the host's conduction band, or 2.0×10²¹ cm⁻³.", "undoped_gap_eV": 0.998, "gap_change_eV": -0.179, "conduction_edge": {"shift_eV": -0.202, "weight_kept_percent": 84, "on_the_dopant_percent": 4.9, "split_between": [{"shift_eV": -0.376, "weight_percent": 31}, {"shift_eV": -0.103, "weight_percent": 50}]}, "valence_edge": {"shift_eV": -0.023, "weight_kept_percent": 95, "on_the_dopant_percent": 0.3}, "next_valleys": [{"band": "conduction", "at": "0.25 of the way from K to H", "from_the_edge_when_undoped_eV": 0.179, "change_eV": 0.238}, {"band": "valence", "at": "K", "from_the_edge_when_undoped_eV": 0.323, "change_eV": -0.016}], "free_electrons": {"undoped_in_a_uniform_background": {"gap_change_eV": -0.01, "fermi_level_above_the_conduction_edge_eV": 0.24, "optical_mass_in_electron_masses": 0.77, "unscreened_plasma_energy_eV": 1.9}, "undoped_with_rigid_bands": {"fermi_level_above_the_conduction_edge_eV": 0.228, "optical_mass_in_electron_masses": 0.777, "optical_mass_by_axis": {"across c": 0.779, "along c": 0.775}, "unscreened_plasma_energy_eV": 1.89, "states_at_the_fermi_level_per_eV_cm3": 2e+22}, "rigid_bands'_change_with_spin_orbit_coupling": {"fermi_level's_depth_eV": -0.002, "optical_mass_percent": 2}}, "scattering_potential_for_electrons_eV_ang3": 46.0, "notes": ["We couldn't follow the unfolded band at the sampled k-points, where the dopant mixes strongly with it or another band crosses it, so it's given no Fermi level or mass.", "It may also have a state with a moment, as another method does. Their energies weren't compared."]}, "TASK, a meta-GGA made for band gaps": {"k_mesh": "6×6×6, shifted off Γ", "spin": "It was started with a moment, and the array's moments are all parallel. An edge's level is the two spins' mean.", "outcome": "Each dopant gives 1 free electron to the host's conduction band, or 2.0×10²¹ cm⁻³.", "moment_bohr_magnetons": {"in_the_dopant's_sphere": 0.03, "in_its_neighbours'": 0.61}, "undoped_gap_eV": 1.223, "gap_change_eV": -0.192, "conduction_edge": {"shift_eV": -0.21, "weight_kept_percent": 78, "on_the_dopant_percent": 5.0, "split_in_the_majority_spin_between": [{"shift_eV": -0.544, "weight_percent": 23}, {"shift_eV": -0.165, "weight_percent": 49}, {"shift_eV": 0.094, "weight_percent": 8}], "minority_spin_over_majority_eV": 0.127}, "valence_edge": {"shift_eV": -0.018, "weight_kept_percent": 95, "on_the_dopant_percent": 0.3, "minority_spin_over_majority_eV": 0.048}, "next_valleys": [{"band": "conduction", "at": "0.25 of the way from K to H", "from_the_edge_when_undoped_eV": 0.032, "change_eV": 0.267}, {"band": "valence", "at": "K", "from_the_edge_when_undoped_eV": 0.33, "change_eV": -0.017}], "free_electrons": {"undoped_in_a_uniform_background": {"gap_change_eV": -0.021, "fermi_level_above_the_conduction_edge_eV": 0.178, "optical_mass_in_electron_masses": 0.846, "unscreened_plasma_energy_eV": 1.81}, "undoped_with_rigid_bands": {"fermi_level_above_the_conduction_edge_eV": 0.162, "optical_mass_in_electron_masses": 0.867, "optical_mass_by_axis": {"across c": 0.743, "along c": 1.3}, "unscreened_plasma_energy_eV": 1.79, "states_at_the_fermi_level_per_eV_cm3": 2e+22}}, "notes": ["We couldn't follow the unfolded band at the sampled k-points, where the dopant mixes strongly with it or another band crosses it, so it's given no Fermi level or mass."]}, "LAK, a meta-GGA made for gaps and bonding": {"k_mesh": "6×6×6, shifted off Γ", "spin": "It was started with a moment, and the array's moments are all parallel. An edge's level is the two spins' mean.", "outcome": "The dopant mixes so strongly with the host's conduction band that its electrons are neither clearly free nor clearly bound, so they are given no number, Fermi level or mass.", "moment_bohr_magnetons": {"cell": 0.88, "in_the_dopant's_sphere": 0.04, "in_its_neighbours'": 1.0}, "undoped_gap_eV": 1.062, "conduction_edge": {"note": "It isn't well defined, since the dopant spreads its weight over levels that lie well apart.", "split_in_the_majority_spin_between": [{"shift_eV": -0.582, "weight_percent": 23}, {"shift_eV": -0.217, "weight_percent": 34}, {"shift_eV": -0.092, "weight_percent": 19}, {"shift_eV": 0.178, "weight_percent": 10}]}, "valence_edge": {"shift_eV": -0.033, "weight_kept_percent": 95, "on_the_dopant_percent": 0.4, "minority_spin_over_majority_eV": 0.091}, "next_valleys": [{"band": "conduction", "at": "0.25 of the way from K to H", "from_the_edge_when_undoped_eV": 0.172, "change_eV": null}, {"band": "valence", "at": "K", "from_the_edge_when_undoped_eV": 0.315, "change_eV": -0.021}], "impurity_bands_in_the_gap": [{"spin": "majority", "mean_eV": 0.92, "range_eV": [0.5, 1.42], "filled_percent": 70, "on_the_dopant_percent": 9, "on_its_neighbours_percent": 71, "can_hold_electrons": 1}], "energies_looked_at_eV": [-1.1, 2.3]}}, "run_times": ["PBEsol relaxation of a doped cell in VASP, 6 runs (72 atoms): 638 to 1,469 s each on 8 vCPUs (AMD EPYC, Intel Xeon).", "r²SCAN+rVV10 relaxation of a doped cell in VASP, 2 runs (72 atoms): 1,753 to 5,539 s each on 32 vCPUs (AMD EPYC).", "r²SCAN+rVV10 relaxation of a doped cell in VASP (24 atoms): 524 s on 8 vCPUs (AMD EPYC).", "r²SCAN bands of the doped cell in VASP (24 atoms): 460 s on 16 vCPUs (AMD EPYC).", "r²SCAN+rVV10 relaxation of a doped cell in VASP (24 atoms): 237 s on 16 vCPUs (Intel Xeon).", "r²SCAN+rVV10 stress of the doped cell in VASP (24 atoms): 992 s on 16 vCPUs (Intel Xeon).", "r²SCAN+rVV10 stress of the undoped cell in VASP (24 atoms): 398 s on 16 vCPUs (Intel Xeon).", "r²SCAN bands of the doped cell in VASP (24 atoms): 431 s on 32 vCPUs (AMD EPYC).", "r²SCAN bands of the undoped cell in VASP (24 atoms): 417 s on 16 vCPUs (AMD EPYC).", "r²SCAN bands of the undoped cell with carriers in a uniform background in VASP (24 atoms): 315 s on 16 vCPUs (AMD EPYC).", "TASK bands of the doped cell in VASP (24 atoms): 371 s on 32 vCPUs (AMD EPYC).", "TASK bands of the undoped cell in VASP (24 atoms): 404 s on 16 vCPUs (AMD EPYC).", "TASK bands of the undoped cell with carriers in a uniform background in VASP (24 atoms): 252 s on 16 vCPUs (AMD EPYC).", "LAK bands of the doped cell in VASP (24 atoms): 571 s on 32 vCPUs (AMD EPYC).", "LAK bands of the undoped cell in VASP (24 atoms): 345 s on 16 vCPUs (AMD EPYC).", "LAK bands of the undoped cell with carriers in a uniform background in VASP (24 atoms): 215 s on 16 vCPUs (AMD EPYC).", "HSE06 bands of the doped cell in VASP (24 atoms): 6,712 s on 32 vCPUs (Intel Xeon).", "HSE06 bands of the undoped cell in VASP (24 atoms): 2,425 s on 32 vCPUs (AMD EPYC).", "HSE06 bands of the undoped cell with carriers in a uniform background in VASP (24 atoms): 2,319 s on 32 vCPUs (AMD EPYC)."]}